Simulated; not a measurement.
{"formula": "RbAl(SeO4)2", "space_group": "P-3", "property": "spin–orbit splittings at the band edges", "method": {"name": "r²SCAN with spin–orbit coupling", "program": "dft", "known_error": "In our tests on 11 semiconductors with no atom heavier than tellurium, r²SCAN's split-off energies were typically 5% under the measured ones (in Carrier and Wei, arXiv:cond-mat/0403409), while its gaps are usually too narrow, and its spin splittings have had only one test against measurement (Sakano et al., arXiv:1205.3005)."}, "notes": ["The bands, and so the gap, were made self-consistent with spin–orbit coupling, with no atom moved.", "The crystal has an inversion, which with time reversal keeps every level twofold, so no band's spins are split.", "The remaining notes are on the crystal's structure and ground state.", "The gap in r²SCAN is typically 20 to 30% too narrow, by our tests."], "values": {"r²SCAN_gap_without_the_coupling_eV": 4.55, "r²SCAN_gap_with_the_coupling_eV": 4.54, "valence_top_at": "A", "conduction_bottom_at": "Γ", "valence_spin_splitting_meV": 0, "valence_spin_splitting_coefficient_α_eV_Å": 0, "conduction_spin_splitting_meV": 0, "conduction_spin_splitting_coefficient_α_eV_Å": 0}, "structure": {"cell": {"a": 4.912, "c": 8.553}, "sites": [["Rb", "1a", 0, 0, 0], ["Al", "1b", 0, 0, 0.5], ["Se", "2d", "1/3", "2/3", 0.3068], ["O", "2d", "1/3", "2/3", 0.1178], ["O", "6g", 0.0402, 0.3277, 0.3685]], "relaxed_in": "r²SCAN", "starting_structure": "a calculated one from the Alexandria database"}, "ground_state": {"method": "r²SCAN", "program": "dft", "energy_above_hull_meV_per_atom": 0, "magnetic_order": "none"}, "notes_on_the_results": {"notes": ["Without the coupling, neither edge is a threefold level that lies clear of the other bands, so no split-off energy is given."]}, "run_times": {"this_property": ["r²SCAN+SOC single point with band energies (12 atoms, 75 k-points, with a search for the band edges over many further k-points): 16 s on 16 vCPUs (Intel Xeon)."]}}